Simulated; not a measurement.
{"formula": "Ag2InAlO4", "space_group": "P-3m1", "property": "self-trapping of a carrier as a small polaron", "of": {"carrier": "hole"}, "method": {"name": "r²SCAN supercell at one k-point, searched from several distortions in PBEsol, with the carrier's self-interaction avoided by taking its energy from an orbital of the distorted, neutral cell and its forces from a run with a twentieth of it", "program": "VASP 6.6.1, with our DFT code for the permittivities", "known_error": "In 34 cases in oxides and halides, of which only three were free holes, it agreed with measurement on whether a carrier traps itself."}, "notes": ["A starting distortion around a single atom was calculated for Ag and O, and for no other element.", "Only a few of the crystal's bonds and sites were distorted, so a trap elsewhere isn't ruled out.", "The remaining notes are on the crystal's structure and ground state.", "r²SCAN puts Cu's and Ag's filled d levels too high, so such a compound's gap is typically 0.8 to 1.5 eV too narrow, and can close."], "structure": {"cell": {"a": 3.071, "c": 12.557}, "sites": [["Ag", "2d", "1/3", "2/3", 0.2604], ["In", "1a", 0, 0, 0], ["Al", "1b", 0, 0, 0.5], ["O", "2d", "1/3", "2/3", 0.094], ["O", "2d", "1/3", "2/3", 0.4279]], "relaxed_in": "r²SCAN", "starting_structure": "a calculated one from the Open Quantum Materials Database"}, "values": {"trapping_energy_eV": 0.0}, "ground_state": {"method": "r²SCAN", "program": "our DFT code", "energy_above_hull_meV_per_atom": 96, "magnetic_order": "none"}, "notes_on_the_results": {"notes": ["The supercell has 96 atoms, and its images lie 10.6 Å apart. In that cell, at one mean-value k-point, away from Γ, VASP relaxed six starting distortions with PBEsol, in which none bound the hole, and then the likeliest of them with r²SCAN. In r²SCAN, at that k-point, the undistorted cell's highest filled orbital is 64% on Ag and 35% on O, counting only what lies within spheres about the atoms.", "No self-trapped hole was found. From the likeliest starting structure it spread too far to count as localised in both functionals, even when the forces that it exerts on the atoms were artificially increased. So the trapping energy is given as 0. A large polaron, wider than the cell, isn't ruled out."]}, "run_times": {"this_property": ["Our DFT code, r²SCAN single point (8 atoms, 144 k-points): 8 s on 4 vCPUs (Intel Xeon).", "Our DFT code, r²SCAN DFPT Γ-point phonons, permittivity and Born charges with their ground state (8 atoms, 225 k-points, further k-points of its own for the field's response): 31 s on 16 vCPUs (AMD EPYC).", "pydefect, finite-size charge corrections, 2 runs: 3 to 5 s each on 4 vCPUs (AMD EPYC)."]}}